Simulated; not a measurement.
{"formula": "Ba2CuZnMn2F14", "space_group": "C2/c", "property": "relaxed structure and formation energy", "method": {"name": "r²SCAN+U (U = 1.7 eV on Mn)", "program": "dft", "known_error": "On oxides and halides with a U in our tests, it missed measured formation enthalpies by 0.03 eV per atom and volumes by 1% on average. Its competing phases and elements may have used any of our builds. Put on one zero, their energies agreed within 0.13 meV per atom in nine of ten, but about one magnetic run in fifty ended in another state."}, "notes": ["A learned potential took the relaxation's first steps, and DFT finished it. No distortion of lower symmetry was looked for, except any that an order of spins or orbitals brings, so the crystal may be unstable against one.", "The hull is built from a list of measured and predicted phases of these elements, in the same method. Most of those were relaxed by a learned potential and then loosely by DFT, which in a few left the potential's cell as it was.", "The energies of the metals with a U, and of O₂, F₂ and Cl₂, each have a shift that is fitted to measured formation enthalpies.", "In our tests on fluorides of Cr and Co, the method favoured the metal's higher valence by about 0.2 eV per metal atom, which bears on the energy above the hull.", "A label such as F1 counts that element's sites, in the structure's order.", "r²SCAN+U can choose the wrong magnetic order, or give one to a crystal that really has none."], "caution": "Some of these results are doubtful; see the notes after them.", "structure": {"cell": {"a": 13.722, "b": 5.266, "c": 14.533, "beta": 93.25}, "sites": [["Ba", "8f", 0.186, 0.439, 0.1256], ["Cu", "4a", 0, 0, 0], ["Zn", "4e", 0, 0.9468, 0.25], ["Mn", "8f", 0.1187, 0.492, 0.3745], ["F", "8f", 0.0039, 0.3959, 0.6625], ["F", "8f", 0.0481, 0.0627, 0.1263], ["F", "8f", 0.0772, 0.2962, 0.4903], ["F", "8f", 0.1123, 0.215, 0.2908], ["F", "8f", 0.137, 0.2243, 0.9551], ["F", "8f", 0.1652, 0.2708, 0.7712], ["F", "8f", 0.2456, 0.4116, 0.4078]], "relaxed_in": "r²SCAN+U (U = 1.7 eV on Mn)", "before_relaxation": {"source": "a calculated one from the Materials Project", "space_group": "C2/c", "cell": {"a": 13.871, "b": 5.368, "c": 14.819, "beta": 93.28}, "sites": [["Ba", "8f", 0.1878, 0.4266, 0.1264], ["Cu", "4a", 0, 0, 0], ["Zn", "4e", 0, 0.935, 0.25], ["Mn", "8f", 0.1194, 0.4806, 0.374], ["F", "8f", 0.0041, 0.4076, 0.6606], ["F", "8f", 0.0487, 0.0536, 0.1259], ["F", "8f", 0.0803, 0.2914, 0.4889], ["F", "8f", 0.1144, 0.199, 0.2905], ["F", "8f", 0.1405, 0.2317, 0.9552], ["F", "8f", 0.1633, 0.2862, 0.7718], ["F", "8f", 0.2479, 0.401, 0.4046]]}}, "values": {"formation_energy_eV_per_atom": -3.063, "energy_above_hull_meV_per_atom": 23, "band_gap_eV": 1.58, "gap_is_direct": true, "least_direct_gap_eV": 1.58, "density_g_per_cm3": 4.94, "volume_Å3_per_atom": 13.1, "magnetic_order": "ferrimagnetic", "kind_of_order_is_decided_in_this_method": false, "net_moment_μB_per_formula_unit": 7.0, "dimensions_of_bonding": 3, "is_polar": false, "nearest_neighbours_Å": {"Mn–F": 1.83, "Cu–F": 1.89, "Zn–F": 2.04, "Ba–F": 2.64}, "neighbours": {"Ba": "10 F at 2.64 to 2.98 Å [1 more F at 3.30 Å]", "Cu": "6 F (2 at 1.89, 2 at 1.94 and 2 at 2.34 Å) [CuF₆ octahedron, uneven bonds, angles 86 to 94°]", "Zn": "8 F (6 at 2.04 to 2.21 and 2 at 2.54 Å)", "Mn": "6 F at 1.83 to 2.08 Å [MnF₆ octahedron, uneven bonds, angles 85 to 98°]", "F1 and F4": "1 Mn at 1.83 to 1.90 Å, 1 Zn at 2.15 to 2.21 Å (Mn–F–Zn 112 to 133°) and 1 Ba at 2.73 to 2.91 Å", "F2": "1 Cu at 1.94 Å, 1 Zn at 2.04 Å (Cu–F–Zn 132°) and 1 Ba at 2.74 Å", "F3": "1 Cu at 1.89 Å, 1 Mn at 2.08 Å (Cu–F–Mn 130°) and 1 Ba at 2.78 Å", "F5": "1 Mn at 1.91 Å, 1 Cu at 2.34 Å (Mn–F–Cu 119°) and 2 Ba at 2.77 and 2.89 Å", "F6": "1 Mn at 2.08 Å, 1 Zn at 2.54 Å and 2 Ba at 2.64 and 2.70 Å", "F7": "1 Mn at 1.83 Å and 2 Ba at 2.71 and 2.98 Å"}, "shortest_distances_of_other_pairs_Å": {"Zn–Mn": 3.37, "Ba–Mn": 3.57, "Cu–Mn": 3.61, "Cu–Zn": 3.64, "Ba–Cu": 3.83}, "lowest_mixture_of_other_formulas": [{"formula": "BaMnF5", "space_group": "P2_12_12_1", "share_of_atoms": 0.7, "formation_energy_eV_per_atom": -3.454, "structure_is_from": "the Materials Project"}, {"formula": "CuF2", "space_group": "P2_1/c", "share_of_atoms": 0.15, "formation_energy_eV_per_atom": -1.847, "structure_is_from": "the Materials Project"}, {"formula": "ZnF2", "space_group": "P4_2/mnm", "share_of_atoms": 0.15, "formation_energy_eV_per_atom": -2.605, "structure_is_from": "the Materials Project"}], "energy_above_that_mixture_meV_per_atom": 23}, "notes_on_the_results": {"notes": ["Through its 10 F, Ba shares a face with 1 Mn, edges with 1 Ba, 1 Cu, 2 Zn and 2 Mn, and corners with 4 Ba, 2 Cu, 1 Zn and 2 Mn. Through its 6 F, Cu shares edges with 2 Ba, and corners with 4 Ba, 2 Zn and 4 Mn. Through its 8 F, Zn shares edges with 4 Ba and 2 Mn, and corners with 2 Ba, 2 Cu and 2 Mn. Through its 6 F, Mn shares a face with 1 Ba, edges with 2 Ba and 1 Zn, and corners with 2 Ba, 2 Cu and 1 Zn.", "The formation energy is relative to bcc Ba, fcc Cu, hcp Zn, Mn's fitted energy and F₂'s fitted energy.", "No other structure of this formula was found to lie lower.", "The magnetic order is undecided, since the lowest states are too close to rank with confidence.", "The gap depends on the order: in r²SCAN+U and on the same k-points, another state, with opposed spins and no net moment, has a gap that is 0.05 eV wider.", "Occupations of the d shells' natural orbitals, out of 1 for each spin, with U = 1.7 eV on Mn: Mn, majority 1.00, 0.99 × 2, 0.98, 0.35 and minority 0.21, 0.14, 0.08, 0.07, 0.06.", "The electrons with a U may settle in several states, and this is the lowest that a search found in this cell.", "The band gap is direct, at the zone-boundary point k = (1, 0, 0). Both edges of the gap belong to the majority spin. Here k is in the reciprocal axes of the conventional cell.", "The crystal has moments on Cu, which has no U, and in our tests on such compounds the gap in r²SCAN+U was typically a third of HSE06's."]}, "run_times": {"relaxation_and_ground_state": ["The learned potential PET-OMat, first guess at the structure, which DFT may not use (40 atoms): 12 s on 4 vCPUs (AMD EPYC).", "r²SCAN+U single point, 28 runs (spin-polarised): from 14 s (40 atoms, 12 k-points, light settings) to 98 s (80 atoms, 20 k-points, light settings) on 16 vCPUs (AMD EPYC), summing to 18 min.", "r²SCAN+U search for the lowest filling of the orbitals, 2 runs (40 atoms, spin-polarised, light settings): 67 s (9 k-points) and 2.5 min (5 k-points) on 4 vCPUs (AMD EPYC).", "r²SCAN+U relaxation, 3 runs (40 atoms, 24 k-points, spin-polarised): from 42 s (6 steps) to 61 s (9 steps) on 16 vCPUs (AMD EPYC), summing to 2.7 min.", "r²SCAN+U single point with band energies, 2 runs (40 atoms, 80 k-points, spin-polarised): 79 s (bands at 43 k-points) and 83 s (bands at 53 k-points) on 16 vCPUs (AMD EPYC).", "Together these used 6.4 vCPU-hours."]}}